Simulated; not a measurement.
{"formula": "YPt3P", "space_group": "P4mm", "property": "surface energy and work function", "of": {"face": "(0 0 1)", "terminations": ["Y, with Pt at 0.88 Å beneath it as cut", "P, with 2 Pt at 1.28 Å beneath it as cut"]}, "method": {"name": "r²SCAN on a slab", "program": "our DFT code", "known_error": "In our r²SCAN tests, work functions were 0.2 eV too low on average and up to 0.7 (37 faces of 16 crystals), and five elements' mean surface energies within 21% of measurement; compounds' are untested."}, "notes": ["The surface stress is rough: in our test on one face of a metal, it went from 0.8 to 1.9 N/m with the mesh and the thickness.", "The cut breaks 25.3 Y–P (3.12 Å), 25.3 Y–Pt (3.30 Å) and 6.3 Pt–P (2.23 Å) bonds per nm², for the two new faces together.", "The slab's two sides differ, so its energy and stress are their means, and any pair of numbers is in the order of the terminations.", "The slab is bare and stoichiometric. A learned potential (PET-OMat) chose its cut and starting positions, from which r²SCAN relaxed it, with its middle held. A reconstruction may have been missed, and no other thickness was tried.", "The values leave out spin–orbit coupling."], "values": {"mean_surface_energy_J_per_m2": 1.39, "work_function_eV": [3.55, 4.93], "mean_tensile_surface_stress_averaged_over_directions_N_per_m": 0.3, "outer_atoms_move_out_from_slab_middle_A": [{"Y": -0.37}, {"P": -0.09}]}, "structure": {"cell": {"a": 3.977, "c": 5.485}, "sites": [["Y", "1a", 0, 0, 0], ["Pt", "1b", 0.5, 0.5, 0.1596], ["Pt", "2c", 0.5, 0, 0.5193], ["P", "1b", 0.5, 0.5, 0.7526]], "relaxed_in": "r²SCAN", "starting_structure": "a calculated one, made by putting other elements into a structure from the Materials Project or the Crystallography Open Database and relaxing it with the learned potential PET-OMat", "slab": {"atoms": 15, "thickness_A": 16.5, "surface_cell": {"a": 3.98, "b": 3.98, "gamma": 90.0}}}, "ground_state": {"method": "r²SCAN", "program": "our DFT code", "energy_above_hull_meV_per_atom": 0, "magnetic_order": "none"}, "notes_on_the_results": {"notes": ["The remaining notes are on the crystal's structure and ground state.", "An estimate puts this formula's other structure higher. It rests on a stored DFT result in VASP's r²SCAN, shifted by a fit to the scale of our DFT code's r²SCAN. Only the shift depends on a structure that a learned potential relaxed."]}, "run_times": {"this_property": ["The learned potential PET-OMat, first guess at the structure, which DFT may not use (5 atoms): 8 s on 4 vCPUs (AMD EPYC).", "The learned potential PET-OMat, screening and relaxations of candidate slabs, 3 runs (at most 112 atoms): from 30 s (1 face) to 2.4 min (12 faces) on 16 vCPUs (Intel Xeon), summing to 3.7 min.", "Our DFT code, r²SCAN relaxation in a fixed cell, 4 runs (cell with vacuum): from 16 s (15 atoms, 100 k-points, 4 steps) to 82 s (30 atoms, 49 k-points, 6 steps) on 16 vCPUs, summing to 3.5 min.", "Our DFT code, r²SCAN single point, 4 runs: from 15 s (10 atoms, 1,190 k-points) to 58 s (40 atoms, 70 k-points, cell with vacuum) on 16 vCPUs, summing to 2.5 min.", "Our DFT code, r²SCAN single point, 4 runs: from 23 s (5 atoms, 2,380 k-points) to 2.1 min (5 atoms, 2,600 k-points) on 4 vCPUs (AMD EPYC), summing to 3.5 min.", "Together these used 2.8 vCPU-hours.", "These runs were for 4 cuts of its faces together."]}}